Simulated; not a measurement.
{"formula": "CdZnTe2", "space_group": "R3m", "property": "infrared spectrum", "method": {"name": "r²SCAN+rVV10, from the harmonic vibrations at Γ and the Born charges, with the response to a field in r²SCAN", "program": "dft", "known_error": "In our tests of r²SCAN on 200 measured infrared and Raman lines of 41 crystals, half of the frequencies were within 1.6% and nine in ten within 7%, soft ones worst, but no intensity was compared with a measurement."}, "notes": ["By symmetry, the optical modes are 3A1 + 3E, seen in both Raman and infrared spectra.", "Only a few kinds of bond are examined in naming a mode's motion, so it may also stretch others.", "The lines are at their harmonic, transverse frequencies. Stability away from Γ wasn't calculated. Intensities are areas, averaged over directions and for a mole of the formula as it's written. A relative one has the largest as 100. Brackets give the direction of the field that is absorbed. Only the main shares of the kinetic energy are given.", "The values leave out spin–orbit coupling.", "The remaining notes are on the crystal's structure and ground state.", "The gap in r²SCAN+rVV10 is typically 20 to 30% too narrow, by our tests.", "With spin–orbit coupling a gap in r²SCAN+rVV10 is usually too narrow, so it needn't be nearer the real one than the gap without."], "caution": "Some of these results are doubtful; see the notes after them.", "structure": {"cell": {"a": 4.446, "c": 21.933}, "sites": [["Cd", "3a", 0, 0, 0], ["Zn", "3a", 0, 0, 0.4977], ["Te", "3a", 0, 0, 0.128], ["Te", "3a", 0, 0, 0.6176]], "relaxed_in": "r²SCAN+rVV10", "starting_structure": "a calculated one from the Alexandria database"}, "values": {"infrared_active_lines": 6, "strongest_line_cm-1": 160, "its_intensity_km_per_mol": 186, "total_intensity_km_per_mol": 530, "highest_polar_longitudinal_frequency_cm-1": 195, "lines": [{"frequency_cm-1": 33, "symmetry": "E (⊥ c)", "relative_intensity": 0, "raman_active": true, "kinetic_energy": "Te 54%, Cd 25%, Zn 21%"}, {"frequency_cm-1": 125, "symmetry": "A1 (∥ c)", "relative_intensity": 3, "raman_active": true, "kinetic_energy": "Te 56%, Cd 28%, Zn 16%"}, {"frequency_cm-1": 151, "symmetry": "A1 (∥ c)", "relative_intensity": 37, "raman_active": true, "kinetic_energy": "Te 54%, Cd 46%", "motion": "stretches Cd–Te"}, {"frequency_cm-1": 152, "symmetry": "E (⊥ c)", "relative_intensity": 90, "raman_active": true, "kinetic_energy": "Te 50%, Cd 49%", "motion": "stretches Cd–Te"}, {"frequency_cm-1": 160, "symmetry": "E (⊥ c)", "relative_intensity": 100, "raman_active": true, "kinetic_energy": "Zn 63%, Te 37%", "motion": "stretches Zn–Te"}, {"frequency_cm-1": 176, "symmetry": "A1 (∥ c)", "relative_intensity": 54, "raman_active": true, "kinetic_energy": "Zn 69%, Te 31%", "motion": "stretches Zn–Te"}]}, "ground_state": {"method": "r²SCAN+rVV10", "program": "dft", "energy_above_hull_meV_per_atom": 21, "magnetic_order": "none"}, "notes_on_the_results": {"notes": ["The second strongest line, at 152 cm⁻¹, is 90% as strong as the strongest, so a small error could make them change places.", "The Born charges, as means over directions and each element's atoms, are 2.15 for Cd, 2.12 for Zn and −2.13 for Te.", "The remaining notes are on the crystal's structure and ground state.", "Another structure of this formula, one from the Materials Project in space group I-42d, lies 18 meV per atom below the crystal."]}, "run_times": {"this_property": ["r²SCAN+rVV10 finite-difference Γ-point phonons with their ground state (4 atoms, 196 k-points): 24 s on 16 vCPUs (AMD EPYC).", "r²SCAN DFPT permittivity and Born charges with their ground state (4 atoms, 196 k-points, 784-point k-mesh for the density and further k-points of its own for the field's response): 57 s on 4 vCPUs (AMD EPYC).", "Together these used 10 vCPU-minutes."]}}